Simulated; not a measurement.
{"formula": "LaCr(AsO4)2", "space_group": "P-3m1", "property": "a calculation that gave no result", "of": {"calculation": "a slab", "settings": {"faces": 3, "most_electrons": 3000, "hybrid_electrons": 1650, "states": true, "thickness": 12, "hybrid": true}, "face": "(1 0 -1 3)"}, "method": {"name": "a slab, for the crystal as relaxed in r²SCAN+U (U = 1 eV on Cr)", "program": "dft"}, "notes": ["The remaining notes are on the crystal's structure and ground state.", "In our tests on oxides, the gap in r²SCAN with a U missed measured ones by 0.5 eV on average, and was about as often too wide as too narrow.", "r²SCAN+U can choose the wrong magnetic order, or give one to a crystal that really has none."], "structure": {"cell": {"a": 5.335, "c": 6.779}, "sites": [["La", "1a", 0, 0, 0], ["Cr", "1b", 0, 0, 0.5], ["As", "2d", "1/3", "2/3", 0.2378], ["O", "2d", "1/3", "2/3", 0.9915], ["O", "6i", 0.1593, 0.8407, 0.3086]], "relaxed_in": "r²SCAN+U (U = 1 eV on Cr)", "starting_structure": "a calculated one from the Alexandria database"}, "ground_state": {"method": "r²SCAN+U", "program": "dft", "energy_above_hull_meV_per_atom": 90, "magnetic_order": "antiferromagnetic"}, "notes_on_the_results": {"notes": ["The slab of (1 0 -1 3) gave no values. A run needed more time or memory than it was given."]}, "run_times": {"this_calculation": ["The learned potential PET-OMat, first guess at the structure, which DFT may not use (24 atoms): 13 s on 4 vCPUs (AMD EPYC).", "The learned potential PET-OMat, screening and relaxations of candidate slabs, 6 runs: from 10 s (at most 96 atoms) to 13 min (at most 96 atoms, 9 faces) on 16 vCPUs, summing to 33 min.", "r²SCAN+U relaxation in a fixed cell, 4 runs (spin-polarised, cell with vacuum): from 3.0 min (72 atoms, 4 k-points, 9 steps) to 18 min (120 atoms, 2 k-points, 26 steps) on 16 vCPUs (Intel Xeon), summing to 44 min.", "r²SCAN+U single point, 8 runs (spin-polarised): from 19 s (24 atoms, 54 k-points) to 37 min (120 atoms, 8 k-points, cell with vacuum) on 16 vCPUs (Intel Xeon), summing to 58 min.", "r²SCAN+U single point with band energies, 3 runs (spin-polarised): from 10 s (24 atoms, 30 k-points, bands at 1 k-point) to 35 min (192 atoms, 6 k-points, bands at 14 k-points, cell with vacuum) on 16 vCPUs (Intel Xeon), summing to 43 min.", "r²SCAN+U single point with band energies (24 atoms, 24 k-points, bands at 1 k-point, spin-polarised): 32 s on 4 vCPUs (Intel Xeon).", "r²SCAN+U single point, out of memory (120 atoms, 44 k-points, spin-polarised, cell with vacuum): 43 s on 32 vCPUs (Intel Xeon).", "HSE06 single point with band energies (24 atoms, 24 k-points, bands at 7 k-points, spin-polarised): 3.2 min on 16 vCPUs (Intel Xeon).", "Together these used 48 vCPU-hours."]}}